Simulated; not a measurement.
{"formula": "Hf4ZnGa11", "space_group": "P4mm", "property": "orbital make-up of the electronic states", "method": {"name": "r²SCAN, with Löwdin's projections of the states", "program": "our DFT code", "known_error": "In our tests on 61 crystals, our DFT code and VASP agreed within 0.05 eV on a centre and 1 point on a share nine times in ten, but another choice of orbitals often changes a share by 10 to 60% of itself, and typically moves a centre by 0.1 eV, or by 0.3 for an early metal's d and 0.7 for a metal's p."}, "notes": ["Our DFT code projects the states on free atoms' orbitals, made orthogonal by Löwdin's method, and our own script averages over energy, so counts and shares are approximate.", "A shell's centre is the mean energy of the middle 80% of its filled states, over all its element's atoms, and its marks are the means around their 10% and 90% points. Its count includes its share of the bonds, so a formally empty shell has one too.", "In our tests against measurement (in arXiv:1505.05245 and arXiv:2007.11150), r²SCAN put the d states of Zn and Cd 1.6 to 3.2 eV too high.", "Energies are from the Fermi level, and states are counted down to −17 eV. A shell may have gaps between its marks, so its centre is a mean and needn't be a level. Weight in a distant band can pull a mark far out, and the centre too.", "Densities of states are of both spins, and are converged to about 5%, except beside narrow peaks and in dips. Those at the Fermi level are averaged over about 0.1 eV, so beside a steep edge they take in its tail.", "The rest of the states lies in shells that aren't named, such as most elements' outer s, or in no orbital, as between the atoms. Most metals' empty p shells aren't projected on, so their neighbours' counts and shares take in part of that weight.", "These states are calculated without spin–orbit coupling, which would split Hf 5d."], "values": {"filled_shells": {"Hf 5d": {"electrons_per_atom": 3.4, "centre_eV": -2.73, "lower_mark_eV": -7.0, "upper_mark_eV": -0.7}, "Zn 3d": {"electrons_per_atom": 9.9, "centre_eV": -7.66, "lower_mark_eV": -7.9, "upper_mark_eV": -7.2}, "Ga 4s": {"electrons_per_atom": 1.0, "centre_eV": -6.74, "lower_mark_eV": -10.4, "upper_mark_eV": -2.5}, "Ga 4p": {"electrons_per_atom": 2.1, "centre_eV": -4.07, "lower_mark_eV": -9.0, "upper_mark_eV": -1.2}}, "states_at_the_fermi_level_per_eV_per_atom": 0.22, "mean_states_per_eV_per_atom_in_ranges_from_the_fermi_level": {"−1.5 to 0 eV": 0.36, "−0.3 to 0 eV": 0.22, "0 to 0.3 eV": 0.23, "0 to 1.5 eV": 0.34}, "shares_at_the_fermi_level_percent": {"Hf 5d": 49, "Ga 4p": 34, "Ga 4s": 11, "the rest": 6}, "states_at_the_fermi_level_per_eV_per_atom_of_its_element": {"Hf 5d": 0.42, "Zn 3d": 0.01, "Ga 4s": 0.033, "Ga 4p": 0.11}}, "structure": {"cell": {"a": 3.931, "c": 17.22}, "sites": [["Hf", "1a", 0, 0, 0], ["Hf", "1a", 0, 0, 0.2375], ["Hf", "1b", 0.5, 0.5, 0.5018], ["Hf", "1b", 0.5, 0.5, 0.7364], ["Zn", "1a", 0, 0, 0.741], ["Ga", "1a", 0, 0, 0.499], ["Ga", "1b", 0.5, 0.5, 0.2397], ["Ga", "1b", 0.5, 0.5, 0.9885], ["Ga", "2c", 0.5, 0, 0.1177], ["Ga", "2c", 0.5, 0, 0.3695], ["Ga", "2c", 0.5, 0, 0.6217], ["Ga", "2c", 0.5, 0, 0.8633]], "relaxed_in": "r²SCAN", "starting_structure": "a calculated one from the Materials Project"}, "ground_state": {"method": "r²SCAN", "program": "our DFT code", "energy_above_hull_meV_per_atom": 13, "magnetic_order": "none"}, "notes_on_the_results": {"notes": ["Within 1.5 eV of the Fermi level the density of states, per eV and atom and averaged over about 0.1 eV, is highest (0.61) at the lower end of that range. Within 1.5 eV of the Fermi level it is lowest (0.21) at −0.25 eV."]}, "run_times": {"this_property": ["Our DFT code, r²SCAN single point with density of states (16 atoms, 243 k-points, 1,156-point k-mesh for the density of states): 50 s on 16 vCPUs (AMD EPYC)."]}}